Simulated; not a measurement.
{"formula": "PdPtAl", "space_group": "Pnma", "property": "electric field gradients and quadrupole couplings", "method": {"name": "r²SCAN", "program": "our DFT code", "known_error": "These runs use's own PAW data, which differ from the ground state's."}, "notes": ["The gradients are for atoms at rest. Vzz is the tensor's principal value of largest size. A coupling is the size of eQVzz/h, for the isotope's tabulated quadrupole moment Q (Stone, IAEA, INDC(NDS)-0833, 2021).", "Spin–orbit coupling is left out, which can move the gradients at and beside Pt. In our tests it moved some heavy elements' by next to nothing, and Bi's in Bi₂Se₃ by over half.", "We haven't compared a gradient at Pt with measurement, so the known error doesn't cover it."], "caution": "Some of these results are doubtful; see the notes after them.", "values": {"sites": {"Pd": {"Vzz_1e21_V_per_m2": 3.62, "asymmetry": 0.3, "isotope": "105Pd", "quadrupole_coupling_size_MHz": 57.8, "highest_NQR_line_MHz": 17.0}, "Pt": {"Vzz_1e21_V_per_m2": -15.2, "asymmetry": 0.33, "Vzz_axis": "towards a neighbouring Pt"}, "Al": {"Vzz_1e21_V_per_m2": 1.81, "asymmetry": 0.09, "isotope": "27Al", "quadrupole_coupling_size_MHz": 6.41, "highest_NQR_line_MHz": 1.92}}}, "structure": {"cell": {"a": 5.41, "b": 4.076, "c": 7.865}, "sites": [["Pd", "4c", 0.1609, 0.25, 0.0678], ["Pt", "4c", 0.0429, 0.25, 0.7129], ["Al", "4c", 0.1859, 0.25, 0.3983]], "relaxed_in": "r²SCAN", "starting_structure": "a calculated one from the Open Quantum Materials Database"}, "ground_state": {"method": "r²SCAN", "program": "our DFT code", "energy_above_hull_meV_per_atom": 19, "magnetic_order": "none"}, "notes_on_the_results": {"notes": ["By Löwdin's projections in our DFT code, Pt's d orbitals hold 9.08 electrons, and dxy + dx²−y² − (dxz + dyz)/2 − dz² is +0.03, with z along the axis of Vzz. These counts move charge from anions to cations, so they compare only between sites with like neighbours, and to about 0.03 electron. A positive imbalance makes Vzz more positive, but uneven p orbitals, which aren't counted, often outweigh it.", "The gradient at Pd and Pt is what is left of large parts that cancel. In our repeats of gradients over 0.3 × 10²¹ V/m² that passed our other checks, our DFT code's and VASP's sizes differed by over a quarter at 3 of 36 sites of Pd.", "At Pd and Al, a coarser mesh of k-points may change the gradient by up to a quarter, or by 0.04 × 10²¹ V/m² where it is small.", "The remaining notes are on the crystal's structure and ground state.", "The crystal lies 19 meV per atom above another structure of this formula, one from our own calculations in space group Pnma too but with its atoms arranged differently."]}, "run_times": {"this_property": ["Our DFT code, r²SCAN single point with electric field gradients (12 atoms, 1,056 k-points): 86 s on 4 vCPUs (Intel Xeon).", "Our DFT code, r²SCAN single point with electric field gradients on a coarser k-mesh as a check (12 atoms, 504 k-points): 45 s on 4 vCPUs (Intel Xeon).", "Our DFT code, r²SCAN single point (12 atoms, 504 k-points): 45 s on 4 vCPUs (Intel Xeon).", "Together these used 12 vCPU-minutes."]}}